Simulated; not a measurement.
{"formula": "ThOS", "space_group": "P4/nmm", "property": "dielectric response", "method": {"name": "r²SCAN perturbation theory, at 0 K", "program": "dft", "known_error": "In our tests against measurements, in r²SCAN, electronic permittivities of main-group and closed-shell compounds were typically 4% too high (65 crystals), and static ones from 20 to 40 were 16% off (20, mostly measured at room temperature)."}, "notes": ["The indices and the reflectance, at normal incidence, hold well below the gap and above the vibrations, and the polarisability is by Clausius and Mossotti's relation. A single permittivity is a mean over directions, and the single index and the reflectance follow from the mean electronic permittivity. The principal indices are listed lowest first, and the birefringence is their spread.", "Tensors have x along a and y in the plane of a and b, and a Born tensor is that of the atom at its site's listed position, with a row for each direction of the field.", "The listed frequencies are harmonic, at Γ and transverse, with each degenerate set given once. Stability away from Γ wasn't calculated.", "The values leave out spin–orbit coupling.", "The remaining notes are on the crystal's structure and ground state.", "The gap in r²SCAN is typically 20 to 30% too narrow, by our tests.", "With spin–orbit coupling a gap in r²SCAN is usually too narrow, so it needn't be nearer the real one than the gap without."], "caution": "Some of these results are doubtful; see the notes after them.", "values": {"static_permittivity": 24.7, "electronic_permittivity": 6.7, "ionic_permittivity": 18.0, "refractive_index": 2.59, "principal_refractive_indices": [2.533, 2.615, 2.615], "birefringence": 0.082, "reflectance_below_the_gap": 0.196, "electronic_polarisability_Å3_per_formula_unit": 8.37, "static_permittivity_tensor": [[26.7, 0, 0], [0, 26.7, 0], [0, 0, 20.7]], "electronic_permittivity_tensor": [[6.84, 0, 0], [0, 6.84, 0], [0, 0, 6.42]], "born_charges_e": [{"site": "Th", "mean": 5.82, "tensor": [[5.85, 0, 0], [0, 5.85, 0], [0, 0, 5.76]]}, {"site": "O", "mean": -3.2, "tensor": [[-3.04, 0, 0], [0, -3.04, 0], [0, 0, -3.53]]}, {"site": "S", "mean": -2.61, "tensor": [[-2.81, 0, 0], [0, -2.81, 0], [0, 0, -2.22]]}], "infrared_active_frequencies_cm-1": [173, 205, 300, 484], "permittivity_that_each_adds": [9.96, 4.1, 3.3, 0.67], "other_optical_frequencies_cm-1": [92, 169, 230, 281, 348, 445], "highest_polar_longitudinal_frequency_cm-1": 580}, "structure": {"origin_choice": 2, "cell": {"a": 3.977, "c": 6.772}, "sites": [["Th", "2c", 0.25, 0.25, 0.1995], ["O", "2a", 0.75, 0.25, 0], ["S", "2c", 0.25, 0.25, 0.6393]], "relaxed_in": "r²SCAN", "starting_structure": "a measured one from the Crystallography Open Database"}, "ground_state": {"method": "r²SCAN", "program": "dft", "energy_above_hull_meV_per_atom": 0, "magnetic_order": "none"}, "notes_on_the_results": {"notes": ["The k-mesh may be coarse for the vibrations. It wasn't refined further, since a small error in their forces would change the static permittivity by under 4%.", "Of the 18.0 that the ions add to the mean permittivity, 9.96 comes from the vibration at 173 cm⁻¹ (kinetic energy 84% S and 14% Th), 4.10 from that at 205 cm⁻¹ (75% S and 16% Th) and 3.30 from that at 300 cm⁻¹ (93% O). The polar vibrations' mean frequency, weighted by what each adds and taken over inverse squares, is 196 cm⁻¹.", "The lowest optical vibration's kinetic energy is 99% Th, and the highest one's 86% O and 13% S.", "The structure's symmetry forbids piezoelectricity."]}, "run_times": {"this_property": ["r²SCAN DFPT Γ-point phonons, permittivity and Born charges with their ground state (6 atoms, 128 k-points, further k-points of its own for the field's response): 46 s on 4 vCPUs (Intel Xeon)."]}}